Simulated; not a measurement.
{"formula": "Pd2SnGe", "space_group": "Pmn2_1", "property": "Mössbauer parameters", "of": {"nucleus": "119Sn"}, "method": {"name": "r²SCAN", "program": "dft", "known_error": "In our tests its isomer shifts missed 27 measured ones by 0.12 mm/s on average, and its splittings were typically a quarter off, and too large for tin(II)."}, "notes": ["The parameters are for atoms at rest. Velocities are for the γ ray of 23.87 keV. The splitting has the sign of eQVzz, for the excited level's tabulated quadrupole moment Q of −132 mb (Stone, IAEA, INDC(NDS)-0833, 2021).", "The isomer shift is against CaSnO₃ or SnO₂, from the density at the nucleus by a straight line that is fitted to the measured shifts of 27 sites. How well it ranks similar crystals hasn't been tested.", "Spin–orbit coupling is left out, which can move the gradients at and beside Sn. In our tests it moved some heavy elements' by next to nothing, and Bi's in Bi₂Se₃ by over half."], "structure": {"cell": {"a": 3.636, "b": 6.143, "c": 6.363}, "sites": [["Pd", "2a", 0, 0.2221, 0], ["Pd", "2a", 0, 0.7662, 0.1199], ["Sn", "2a", 0, 0.5554, 0.7302], ["Ge", "2a", 0, 0.0628, 0.3911]], "relaxed_in": "r²SCAN", "starting_structure": "a calculated one from the Open Quantum Materials Database"}, "values": {"sites": {"Sn": {"isomer_shift_mm_per_s": 1.97, "quadrupole_splitting_mm_per_s": 0.97, "Vzz_1e21_V_per_m2": -11.7, "asymmetry": 0.02, "Vzz_axis": "towards a neighbouring Pd"}}}, "ground_state": {"method": "r²SCAN", "program": "dft", "energy_above_hull_meV_per_atom": 8, "magnetic_order": "none"}, "notes_on_the_results": {"notes": ["By Löwdin's projections, Sn's valence shell holds 1.46 s and 2.56 p electrons, of which the p orbital along the axis of Vzz holds 0.94 electrons, and the two across it 0.81 each on average. These counts move charge from anions to cations, so they compare only between sites with like neighbours, and to about 0.03 electron. In our tests an imbalance of under 0.2 electron followed the gradient poorly. In a few test crystals an s electron was worth about +3.6 mm/s of shift, and a p electron −0.4."]}, "run_times": {"this_property": ["r²SCAN single point with electric field gradients, 2 runs (8 atoms): 41 s (1,344 k-points) and 82 s (2,904 k-points) on 16 vCPUs (Intel Xeon).", "r²SCAN single point (8 atoms, 576 k-points): 95 s on 4 vCPUs (Intel Xeon).", "Together these used 39 vCPU-minutes."]}}